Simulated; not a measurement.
{"formula": "Bi3O4Cl", "space_group": "C2/c", "property": "spin–orbit splittings at the band edges", "method": {"name": "r²SCAN with spin–orbit coupling", "program": "dft", "known_error": "In our tests on 11 semiconductors with no atom heavier than tellurium, r²SCAN's split-off energies were typically 5% under the measured ones (in Carrier and Wei, arXiv:cond-mat/0403409), while its gaps are usually too narrow, and its spin splittings have had only one test against measurement (Sakano et al., arXiv:1205.3005)."}, "notes": ["The bands, and so the gap, were made self-consistent with spin–orbit coupling, with no atom moved.", "The crystal has an inversion, which with time reversal keeps every level twofold, so no band's spins are split.", "Coordinates of k are in the reciprocal axes of the conventional cell.", "The remaining notes are on the crystal's structure and ground state.", "With spin–orbit coupling a gap in r²SCAN is usually too narrow, so it needn't be nearer the real one than the gap without."], "values": {"r²SCAN_gap_without_the_coupling_eV": 3.0, "r²SCAN_gap_with_the_coupling_eV": 2.75, "valence_top_at": "near k = (0.17, 0.5, 0)", "conduction_bottom_at": "zone-boundary point k = (1, 0, 0)", "valence_spin_splitting_meV": 0, "valence_spin_splitting_coefficient_α_eV_Å": 0, "conduction_spin_splitting_meV": 0, "conduction_spin_splitting_coefficient_α_eV_Å": 0}, "measured": ["Measured: band gap 3.16 eV (powder, optical absorption edge).", "Measured: band gap 2.79 eV (powder, indirect)."], "structure": {"cell": {"a": 19.452, "b": 5.692, "c": 5.73, "beta": 105.69}, "sites": [["Bi", "4e", 0, 0.704, 0.25], ["Bi", "8f", 0.1455, 0.2051, 0.4365], ["O", "8f", 0.0648, 0.4312, 0.4829], ["O", "8f", 0.0927, 0.039, 0.1082], ["Cl", "4c", 0.25, 0.25, 0]], "relaxed_in": "r²SCAN", "starting_structure": "a measured one from the Crystallography Open Database"}, "ground_state": {"method": "r²SCAN", "program": "dft", "energy_above_hull_meV_per_atom": 2, "magnetic_order": "none"}, "notes_on_the_results": {"notes": ["Without the coupling, neither edge is a threefold level that lies clear of the other bands, so no split-off energy is given.", "The remaining notes are on the crystal's structure and ground state.", "Without spin–orbit coupling, a wide gap in r²SCAN of an oxide of Bi is typically within about 10% of the measured edge of absorption."]}, "run_times": {"this_property": ["r²SCAN+SOC single point with band energies (16 atoms, 36 k-points, with a search for the band edges over many further k-points): 17 s on 16 vCPUs (AMD EPYC)."]}}